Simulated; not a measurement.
{"formula": "Sc6GeSb2Te3", "space_group": "C2/m", "property": "orbital make-up of the electronic states", "method": {"name": "r²SCAN, with Löwdin's projections of the states", "program": "our DFT code", "known_error": "In our tests on 61 crystals, our DFT code and VASP agreed within 0.05 eV on a centre and 1 point on a share nine times in ten, but another choice of orbitals often changes a share by 10 to 60% of itself, and typically moves a centre by 0.1 eV, or by 0.3 for an early metal's d and 0.7 for a metal's p."}, "notes": ["Our DFT code projects the states on free atoms' orbitals, made orthogonal by Löwdin's method, and our own script averages over energy, so counts and shares are approximate.", "A shell's centre is the mean energy of the middle 80% of its filled states, over all its element's atoms, and its marks are the means around their 10% and 90% points. Its count includes its share of the bonds, so a formally empty shell has one too.", "Energies are from the Fermi level, and states are counted down to −17 eV. A shell may have gaps between its marks, so its centre is a mean and needn't be a level. Weight in a distant band can pull a mark far out, and the centre too.", "Densities of states are of both spins, and are converged to about 5%, except beside narrow peaks and in dips. Those at the Fermi level are averaged over about 0.1 eV, so beside a steep edge they take in its tail.", "The rest of the states lies in shells that aren't named, such as most elements' outer s, or in no orbital, as between the atoms. Most metals' empty p shells aren't projected on, so their neighbours' counts and shares take in part of that weight.", "The d shell of Sc is wide enough to take in part of the neighbours' states, so its weight in the filled states and at the Fermi level can be too high.", "These states are calculated without spin–orbit coupling, which would split Sb 5p and Te 5p."], "structure": {"cell": {"a": 18.029, "b": 4.106, "c": 8.291, "beta": 103.6}, "sites": [["Sc", "4i", 0.1533, 0, 0.0818], ["Sc", "4i", 0.1673, 0, 0.5756], ["Sc", "4i", 0.4991, 0, 0.7786], ["Ge", "2a", 0, 0, 0], ["Sb", "4i", 0.3333, 0, 0.6678], ["Te", "2c", 0, 0, 0.5], ["Te", "4i", 0.3305, 0, 0.1657]], "relaxed_in": "r²SCAN", "starting_structure": "a calculated one from the Alexandria database"}, "values": {"filled_shells": {"Sc 3d": {"electrons_per_atom": 1.8, "centre_eV": -2.69, "lower_mark_eV": -6.8, "upper_mark_eV": -0.5}, "Ge 4s": {"electrons_per_atom": 1.5, "centre_eV": -8.67, "lower_mark_eV": -8.9, "upper_mark_eV": -7.4}, "Ge 4p": {"electrons_per_atom": 3.5, "centre_eV": -2.22, "lower_mark_eV": -4.2, "upper_mark_eV": -1.5}, "Sb 5s": {"electrons_per_atom": 1.6, "centre_eV": -10.0, "lower_mark_eV": -10.5, "upper_mark_eV": -8.6}, "Sb 5p": {"electrons_per_atom": 4.0, "centre_eV": -3.05, "lower_mark_eV": -4.9, "upper_mark_eV": -1.9}, "Te 5s": {"electrons_per_atom": 1.7, "centre_eV": -12.46, "lower_mark_eV": -12.9, "upper_mark_eV": -11.4}, "Te 5p": {"electrons_per_atom": 4.7, "centre_eV": -4.09, "lower_mark_eV": -5.4, "upper_mark_eV": -2.5}}, "states_at_the_fermi_level_per_eV_per_atom": 0.41, "mean_states_per_eV_per_atom_in_ranges_from_the_fermi_level": {"−1.5 to 0 eV": 0.19, "−0.3 to 0 eV": 0.31, "0 to 0.3 eV": 0.47, "0 to 1.5 eV": 1.19}, "shares_at_the_fermi_level_percent": {"Sc 3d": 86, "Te 5p": 4, "Sb 5p": 3, "Ge 4p": 1, "the rest": 6}, "states_at_the_fermi_level_per_eV_per_atom_of_its_element": {"Sc 3d": 0.71, "Ge 4s": 0.002, "Ge 4p": 0.054, "Sb 5s": 0.004, "Sb 5p": 0.069, "Te 5s": 0.003, "Te 5p": 0.064}}, "ground_state": {"method": "r²SCAN", "program": "our DFT code", "energy_above_hull_meV_per_atom": 17, "magnetic_order": "none"}, "notes_on_the_results": {"notes": ["Within 1.5 eV of the Fermi level the density of states, per eV and atom and averaged over about 0.1 eV, is highest (2.73) at the upper end of that range. Within 1.5 eV of the Fermi level it is lowest (0.085) at −0.95 eV."]}, "run_times": {"this_property": ["Our DFT code, r²SCAN single point with density of states (12 atoms, 405 k-points, 2,312-point k-mesh for the density of states): 1.7 min on 16 vCPUs (AMD EPYC)."]}}